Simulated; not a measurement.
{"formula": "AgC2N3", "space_group": "P3_121", "property": "effective masses", "method": {"name": "r²SCAN+rVV10 without spin–orbit coupling or phonons, as the bare bands' conductivity masses, averaged over each edge's carriers at 300 K", "program": "The DFT code and BoltzTraP2 26.3.1"}, "notes": ["A carrier's mass is the harmonic mean over directions.", "The distance to the next band is the least at one k-point, among the states within 0.1 eV of the edge.", "The remaining notes are on the crystal's structure and ground state.", "The gap in r²SCAN+rVV10 is typically 20 to 30% too narrow, by our tests."], "caution": "Some of these results are doubtful; see the notes after them.", "structure": {"cell": {"a": 3.415, "c": 23.801}, "sites": [["Ag", "3a", 0.3314, 0, "1/3"], ["C", "6c", 0.0746, 0.4921, 0.214], ["N", "3b", 0.2867, 0, "5/6"], ["N", "6c", 0.1433, 0.6336, 0.2598]], "relaxed_in": "r²SCAN+rVV10", "starting_structure": "a calculated one from the Materials Project"}, "values": {"electron_mass_mₑ": 0.62, "electron_masses_by_direction_mₑ": {"in the ab plane": 0.82, "along c": 0.41}, "electron_density_of_states_mass_mₑ": 1.3, "effective_density_of_conduction_states_at_300_K_per_cm3": 3.7e+19, "conduction_bottom_at": "L", "distance_to_the_next_conduction_band_eV": 0.38, "hole_mass_mₑ": 4.5, "hole_masses_by_direction_mₑ": {"in the ab plane": 4.6, "along c": 4.2}, "hole_density_of_states_mass_mₑ": 8.9, "effective_density_of_valence_states_at_300_K_per_cm3": 6.6e+20, "valence_top_at": "L", "distance_to_the_next_valence_band_eV": 0.0}, "ground_state": {"method": "r²SCAN+rVV10", "program": "dft", "energy_above_hull_meV_per_atom": 411, "magnetic_order": "none"}, "notes_on_the_results": {"notes": ["HSE06 puts the valence top at Γ, so the holes' masses may differ from these."], "on_the_method": {"known_error": "We have no test on bands as narrow as its holes', whose masses depend strongly on the functional, and whose real carriers often hop as small polarons, while in our tests the electrons' masses of 12 semiconductors were 8% off HSE06's."}}, "run_times": {"this_property": ["r²SCAN+rVV10 single point with band energies, 5 runs (18 atoms, 49 k-points): from 10 s (bands at 38 k-points) to 40 s (bands at 320 k-points) on 16 vCPUs (AMD EPYC), summing to 2.3 min.", "BoltzTraP2, band interpolation and Boltzmann transport (18 atoms, 7 bands, 374 irreducible k-points): 6 s on 4 vCPUs (AMD EPYC).", "Together these used 37 vCPU-minutes."]}}